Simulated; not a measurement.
{"formula": "LaIrPtGe2", "space_group": "P4/nmm", "property": "optical response and colour of a metal", "method": {"name": "r²SCAN", "program": "dft", "known_error": "In our tests on 21 metals, its reflectance near 633 nm missed the measured one by 4 percentage points in the median, but by 19 to 28 in copper, TiN and AuAl₂, and in an earlier test by 38 in VN."}, "notes": ["The spectrum is that of independent particles, without local fields or spin–orbit coupling. The free electrons' damping isn't calculated, but taken as 0.1 eV. The transitions between bands are smeared by 0.1 eV, and their lifetimes, which would smooth peaks and dips, are left out.", "A reflectance is a flat surface's at normal incidence, and the colour is that of its mirror reflection in daylight. They and ε are means over polarisations. The film is free-standing and has that mean ε, and the sunlight is AM1.5G. The sphere is far smaller than the wavelength, and a value for a range is a mean over photon energy. The dip is the lowest clear local minimum from 390 to 750 nm, and its place is only rough.", "r²SCAN misplaces the f levels of La, so the transitions from or to them are unreliable.", "The lowest plasmon is taken as the first energy at which ε₁ rises through zero with an ε₂ under 2, or under 5 if that zero is sharp. The strongest peak of energy loss can lie far higher. Over 8 eV ε₁ often grazes zero, so the plasmon can be many eV wide, and another zero could have counted. Its energy hasn't been tested against measurement."], "structure": {"origin_choice": 2, "cell": {"a": 4.295, "c": 10.291}, "sites": [["La", "2c", 0.25, 0.25, 0.2532], ["Ir", "2a", 0.75, 0.25, 0], ["Pt", "2c", 0.25, 0.25, 0.6293], ["Ge", "2b", 0.75, 0.25, 0.5], ["Ge", "2c", 0.25, 0.25, 0.8739]], "relaxed_in": "r²SCAN", "starting_structure": "a calculated one from the Open Quantum Materials Database"}, "values": {"unscreened_plasma_energy_of_free_electrons_eV": 3.93, "least_unscreened_plasma_energy_over_polarisations_eV": 1.89, "polarisation_of_plasmon_and_onset": "across c", "lowest_plasmon_eV": 13.92, "interband_onset_eV": null, "reflectance_percent": {"450 nm": 46, "550 nm": 46, "633 nm": 47, "650 nm": 49}, "permittivity_at_633_nm": {"ε1": 1.8, "ε2": 15}, "dip_in_reflectance": {"wavelength_nm": 600, "reflectance_percent": 43}, "interband_ε2": {"0.5 eV": 29, "0.75 eV": 34, "1 eV": 28, "1.25 eV": 28, "1.5 eV": 22, "2 eV": 14, "3 eV": 11, "5 eV": 9.7}, "colour_CIELAB": {"L*": 73, "a*": -2, "b*": 0, "C*": 2}, "sunlight_absorbed_by_an_opaque_piece_percent": 47, "daylight_through_a_10_nm_film_percent": 29, "width_of_hyperbolic_range_eV": 0.0, "absorption_of_a_small_sphere_in_water_um2_per_um3": {"400 to 700 nm": 16, "700 to 1350 nm": 6.0}, "mean_interband_ε2_from_800_to_2500_nm": 29}, "ground_state": {"method": "r²SCAN", "program": "dft", "energy_above_hull_meV_per_atom": 0, "magnetic_order": "none"}, "notes_on_the_results": {"notes": ["The free electrons' plasma energy is 3.93 eV (4.6 across c and 1.9 along c). The plasmon is given for light polarised across c, where the crystal conducts best. That polarisation's ε₁ first rises through zero at 1.05 eV, but with an ε₂ of 23 that is too damped to count as a plasmon. The lowest zero that is sharp, or has little loss, is the plasmon at 13.92 eV.", "Up to 8 eV, the mean ε₂ of the transitions between bands has a local peak of 35 at 0.8 eV. For light polarised across c, the ε₂ of the transitions between bands is already over 1 at 0.3 eV, the lowest energy that is looked at, so no onset is given. A clear window, in which it stays under 1 just above the plasmon, is looked for only where the plasmon lies under 5 eV.", "At 633 nm, by axis, ε is 3.1 + 17i across c and −0.94 + 9.5i along c. Depending on the polarisation, it reflects 49% across c and 43% along c, a contrast of 5 points by the unrounded values.", "The absorption of a small sphere of it in water has no strong, clear peak between 0.5 and 5 eV, but rises to 47 μm² per μm³ by 5 eV. The sphere's plasmon needs ε₁ near −3.5 and a small ε₂.", "From 5.58 eV to 7.09 eV, ε₁ is negative for one polarisation and positive for another, and that is the widest of several such stretches. But to count as hyperbolic it has to be larger in size than ε₂ in both, and no such range is 0.05 eV wide. Within that stretch it comes nearest at 5.84 eV, where ε is 2.0 + 7.8i across c and −2.4 + 9.5i along c."]}, "run_times": {"this_property": ["r²SCAN single point with independent-particle optics (10 atoms, 294 k-points, 147-point k-mesh for the optics, 176 bands, k·p interpolation between the k-points): 1.8 min on 4 vCPUs (AMD EPYC)."]}}